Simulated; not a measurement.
{"material": "amorphous Al₅₆Hf₃₃Si₁₁ oxynitride with 50% N", "nominal_atomic_percent": {"Al": 23.57, "Hf": 13.89, "N": 28.96, "O": 28.96, "Si": 4.63}, "how_its_cells_were_made": "The learned potential PET-MAD-S 1.6 cooled 6 melts of about 100 atoms (starting temperature 4000 to 4400 K) at 88 to 97 K/ps, with its pressure corrected to DFT's, to 45% of their starting temperature, and then to 300 K in a few ps. VASP, in r²SCAN+rVV10 without spin, then relaxed each glass's atoms and volume at 0 K. Springs kept the hot anions from pairing. So fast a quench leaves more disorder than a real glass has, and the composition may really crystallise or unmix.", "cell": "Number 4 of 6. One cell's values scatter about the glass's.", "atoms_in_the_cell": {"Al": 23, "Hf": 14, "N": 29, "O": 29, "Si": 5}, "structure": {"method": "A learned potential's quench, last relaxed in r²SCAN+rVV10 by our DFT code.", "cubic_cell_side_angstrom": 10.645, "positions_angstrom": {"Al": [[2.8, 2.82, 3.62], [7.88, 2.46, 4.96], [6.12, 7.28, 4.59], [6.95, 4.85, 1.63], [3.75, 8.58, 3.03], [3.7, 1.42, 9.4], [4.4, 4.55, 8.12], [10.36, 8.85, 6.73], [0.52, 8.28, 9.17], [0.95, 6.09, 7.5], [7.28, 5.38, 7.73], [3.83, 1.02, 1.56], [3.28, 6.45, 9.49], [2.81, 9.57, 8.13], [0.62, 0.96, 8.15], [6.03, 2.18, 3.27], [0.7, 8.26, 3.73], [5.47, 4.69, 4.3], [5.91, 0.02, 9.96], [2.46, 0.24, 3.56], [10.49, 3.81, 3.8], [0.77, 2.29, 1.31], [3.67, 6.96, 6.44]], "Hf": [[8.48, 1.46, 1.58], [5.72, 2.32, 6.8], [6.22, 2.98, 10.22], [7.3, 8.36, 7.22], [8.2, 0.59, 8.33], [9.64, 4.17, 9.88], [7.23, 8.79, 2.31], [6.16, 7.86, 10.16], [3.62, 4.23, 1.13], [0.18, 9.71, 1.33], [2.03, 2.81, 6.27], [9.58, 3.14, 7.05], [2.68, 5.68, 4.04], [8.5, 5.96, 4.5]], "N": [[7.37, 1.22, 10.43], [2.23, 1.77, 2.23], [4.27, 2.28, 0.3], [6.92, 5.42, 3.38], [3.26, 9.87, 1.75], [7.67, 7.29, 0.98], [2.21, 1.98, 8.54], [0.9, 4.24, 7.84], [1.53, 3.86, 4.54], [7.79, 1.89, 6.76], [6.57, 9.43, 8.8], [10.19, 5.87, 0.33], [4.07, 7.67, 10.57], [8.9, 4.68, 8.15], [4.09, 4.07, 3.18], [4.59, 6.19, 5.01], [1.97, 5.28, 1.86], [6.11, 3.98, 8.29], [9.15, 3.79, 5.04], [7.32, 6.38, 6.12], [6.11, 3.06, 4.9], [0.97, 9.76, 8.0], [2.34, 7.55, 3.5], [10.48, 7.71, 2.06], [8.81, 9.68, 7.17], [9.75, 1.85, 8.79], [3.62, 8.74, 6.82], [3.71, 10.26, 9.64], [3.17, 4.55, 9.57]], "O": [[10.44, 0.94, 0.74], [0.42, 1.67, 6.49], [5.44, 8.1, 3.07], [7.71, 1.39, 3.53], [3.7, 9.79, 4.38], [4.87, 0.55, 6.35], [5.96, 8.85, 5.63], [1.56, 8.95, 10.6], [3.9, 3.49, 6.8], [7.94, 4.18, 0.22], [6.05, 9.58, 0.77], [10.26, 5.47, 3.19], [0.94, 3.35, 10.53], [5.4, 1.47, 8.79], [2.7, 1.51, 4.85], [4.79, 1.1, 2.97], [7.09, 6.84, 8.73], [8.77, 10.11, 1.91], [4.28, 6.29, 7.97], [1.79, 7.02, 8.85], [2.08, 6.2, 6.14], [6.75, 2.95, 1.83], [0.88, 10.02, 3.26], [10.05, 2.86, 2.32], [5.46, 4.92, 0.63], [10.35, 7.36, 7.75], [9.77, 8.57, 10.31], [10.48, 8.08, 5.18], [7.85, 7.87, 3.96]], "Si": [[1.83, 3.57, 9.12], [9.35, 7.31, 0.68], [0.46, 6.02, 1.81], [3.22, 9.13, 0.23], [4.54, 9.72, 5.81]]}}, "density": {"method": "The volume that VASP's r²SCAN+rVV10 gave after the learned potential's quench.", "known_error": "It was 4% from the measured density (root mean square) in 45 oxide glasses and dense films.", "g_per_cm3": 5.69}, "thermal_conductivity": {"method": "Calculated by the harmonic theory of Allen and Feldman, in r²SCAN+rVV10 without spin, by our plane-wave PAW DFT code. That relaxed the cell's atoms again at its volume, to 0.003 eV/Å, and found its force constants by perturbation theory, at 500 eV and Γ. They were interpolated to 4×4×4 wavevectors, with the long-ranged forces of the Born charges. A mode's diffusivity sums its couplings to the others by the heat flux, and we gave that sum's delta function a Gaussian's standard deviation of 1.4 meV, which is four spacings of the lower half of the modes. The modes have Bose–Einstein statistics, and the structure is frozen at every temperature. Anharmonicity, the long free paths of sound waves, any electrons' heat and a film's interfaces are left out.", "known_error": "It usually reads low, and it failed its check on films. For about 55 bulk oxide glasses at room temperature, it gave a median 0.8 of the measured value, and 0.65 to 1.1 for eight in ten. About a quarter of those were measured as diffusivities, which we multiplied by our own heat capacities. For 19 oxide and nitride films the median was 0.8 too, but that range was 0.5 to 1.6, and it predicted the changes between one laboratory's films no better than assuming none. In–Zn and In–Ga–Zn oxides read 0.45 to 0.75, and no oxide of Hf or Zr could be checked. Other temperatures are nearly unchecked, and the cold values can be much lower still, as Si₃N₄'s was at 100 K.", "at_300_k_w_per_m_k": 0.808, "along_x_y_and_z_at_300_k_w_per_m_k": [0.781, 0.844, 0.801], "by_temperature_w_per_m_k": {"100 K": 0.327, "150 K": 0.492, "200 K": 0.626, "250 K": 0.73, "300 K": 0.808, "400 K": 0.912, "500 K": 0.973, "600 K": 1.01}}, "dielectric_response": {"method": "Perturbation theory in r²SCAN+rVV10 by our DFT code, on a shifted 2×2×2 mesh, with the ions' part from the harmonic modes at Γ. One soft mode can dominate that part in a cell.", "known_error": "These weren't themselves checked against measurements. In 356 oxide cells both constants were a median 2% above those of a method in VASP, whose static constant erred by about 25% against measured oxides. That one was 1.6 to 1.8 times too high for five of nine films with much La or Zr, and only 0.4 to 0.6 of the four highest measured constants, those of Nb₂O₅, SrTa₂O₆, LaLuO₃ and a bismuth borate.", "electronic_dielectric_constant": 4.27, "static_dielectric_constant": 14.0, "mean_born_charges_e": {"Al": 2.77, "Hf": 4.46, "N": -2.66, "O": -2.26, "Si": 3.27}}, "run_times": ["r²SCAN+rVV10 relaxation, perturbation theory with a field and Allen–Feldman sums in our DFT code (100 atoms): 552 s on 16 vCPUs (AMD EPYC)."]}